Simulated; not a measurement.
{"formula": "Mn3FeSe6", "space_group": "R3", "property": "band gap", "method": {"name": "HSE06, without phonons or spin–orbit coupling", "program": "dft", "known_error": "In our tests HSE06 and r²SCAN disagreed on which magnets are half-metals, as on Co₂MnSi and Co₂FeSi, and we have no test of one spin's gap against measurement."}, "notes": ["HSE06 exaggerates a metal's splitting of the spins, and can make a half-metal of one that really has no such gap, or no moments.", "The calculation keeps the crystal's symmetry, so it could miss a gap that needs orbitals or charges to order, or atoms to pair.", "The remaining notes are on the crystal's structure and ground state.", "Without a U, r²SCAN can turn an insulating sulfide or selenide with moments into a metal, as r²SCAN did GaV₄S₈ in our tests, though most such metals had no gap in HSE06 either.", "r²SCAN can give a metal moments that are too large, or that the real one lacks, and can choose the wrong order."], "caution": "The crystal's structure or ground state is in some doubt; see the notes after the results.", "values": {"band_gap_eV": 0.0, "gap_of_one_spin_eV": 2.27}, "structure": {"cell": {"a": 6.434, "c": 17.24}, "sites": [["Mn", "3a", 0, 0, 0], ["Mn", "3a", 0, 0, 0.187], ["Mn", "3a", 0, 0, 0.4999], ["Fe", "3a", 0, 0, 0.6879], ["Se", "9b", 0.018, 0.3534, 0.7588], ["Se", "9b", 0.0189, 0.6647, 0.2598]], "relaxed_in": "r²SCAN", "starting_structure": "a calculated one from the Alexandria database"}, "ground_state": {"method": "r²SCAN", "program": "dft", "energy_above_hull_meV_per_atom": 68, "band_gap_eV": 0.0, "magnetic_order": "ferrimagnetic"}, "notes_on_the_results": {"notes": ["It is a half-metal in HSE06: the minority spin has a gap of 2.27 eV, with the Fermi level about 0.3 eV above the gap's lower edge.", "In r²SCAN it is a half-metal too.", "The remaining notes are on the crystal's structure and ground state.", "The Mn and Fe ions lie on a symmetry axis and, by a rough count from the net moment, may have their d level partly filled, and no run started from a Jahn–Teller distortion that alternates from ion to ion. So r²SCAN could have missed a gap that needs such a distortion, or an order of the orbitals or charges."]}, "run_times": {"this_property": ["HSE06 single point with band energies, 2 runs (10 atoms, 98 k-points, bands at 11 k-points, spin-polarised): 2.0 to 5.1 min each on 16 vCPUs.", "PBEsol+U single point, 6 runs (10 atoms, 16 k-points, spin-polarised): 7 to 16 s each on 4 vCPUs (Intel Xeon), summing to 72 s.", "PBEsol+U search for the lowest filling of the orbitals (10 atoms, 16 k-points, spin-polarised, light settings): 11 s on 4 vCPUs (Intel Xeon).", "Together these used 2.0 vCPU-hours."]}}